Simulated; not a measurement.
{"material": "amorphous Al₇₀B₃₀ oxide", "family": "silicate glasses and oxynitrides", "design": {"base": "Al", "second": "B", "second_percent": 30, "third": null, "third_percent": 0, "fourth": null, "fourth_percent": 0, "nitrogen": 0}, "nominal_atomic_percent": {"Al": 28.0, "B": 12.0, "O": 60.0}, "method": "The learned potential PET-MAD-S 1.6 cooled 6 melts of about 100 atoms (starting temperature 3400 to 3700 K) at 93 to 100 K/ps, with its pressure corrected to DFT's, to 45% of their starting temperature, and then to 300 K in a few ps. r²SCAN+rVV10 then relaxed each glass's atoms and volume at 0 K. Springs kept the hot anions from pairing. So fast a quench leaves more disorder than a real glass has, and the composition may really crystallise or unmix. VASP then calculated the cells in r²SCAN+rVV10 at one k-point, without spin. A cell counts as relaxed if no force is over 0.15 eV/Å. A learned potential proposes how the ions follow a strain or a field, and directions in which it slides are pinned. That can leave one cell's modulus a fifth too high. The moduli are Voigt's averages, an upper bound. Neighbours are counted within 1.32 times the cation's usual distance to its three nearest anions, and their means are over the cations. The mean bond length averages each kind of bond's median. The formation energy is from the elements' crystals and molecules, whose runs had their own cutoff and k-meshes, with no correction. The electrons' responses are plain r²SCAN's. The spectrum is of independent electrons on a finer mesh, with the empty bands raised by HSE06's shift. Tauc's line is fitted where α is 30,000 to 200,000 per cm, and no gap is given where it ends well below the cells' lowest transitions. The index is at 633 nm, from ε∞ in a finite field, with that spectrum's dispersion.", "check_against_measurements": {"summary": "Against measurements on dense films and bulk glasses of oxides and oxynitrides, this method's mean error, and its root-mean-square error in a change, were: density 1% low and 5% (45 cases); Young's modulus 18% low and 21% (29 cases); index 1% high and 3% (34 cases); dielectric constant κ 3% low and 37% (76 cases); Tauc gap 13% low and 23% (31 cases, and 1 with no value). Over amorphous materials of all sorts, they were 1% high and 2% for 50 bond lengths, and 1% high and 13% for 53 coordination numbers. No formation energy or thermal conductivity was compared.", "properties": {"density": {"bar": "met", "least_change_taken_as_resolved": "12%"}, "Young's modulus": {"bar": "missed, with an error in a change of 21% (23% among films), against a bar of 11% and 64% for predicting no change", "least_change_taken_as_resolved": "26%"}, "refractive index": {"bar": "missed, with an error in a change of 4.1% among films, against a bar of 3.5% and 19% for predicting no change", "least_change_taken_as_resolved": "7%"}, "dielectric constant κ": {"bar": "missed, with an error in a change of 37% (45% among films), against a bar of 15% and 90% for predicting no change", "least_change_taken_as_resolved": "57%"}, "Tauc gap": {"bar": "missed, with an error in a change of 23%, against a bar of 9% and 39% for predicting no change", "least_change_taken_as_resolved": "26%"}, "mean bond length": {"bar": "missed, with an error in a change of 2.7% among films, against a bar of 2% and 22% for predicting no change", "least_change_taken_as_resolved": "4%"}, "mean coordination number": {"bar": "missed, with an error in a change of 13% (15% among films), against a bar of 10% and 69% for predicting no change", "least_change_taken_as_resolved": "17%"}}}, "density_g_per_cm3": {"mean": 2.845, "standard_error": 0.041, "cells": 6}, "youngs_modulus_gpa": {"mean": 125.457, "standard_error": 8.682, "cells": 6}, "refractive_index": {"mean": 1.614, "standard_error": 0.004, "cells": 4}, "static_dielectric_constant": {"mean": 6.734, "standard_error": 0.139, "cells": 4}, "tauc_gap_ev": {"mean": 6.245, "standard_error": 0.076, "cells": 4}, "mean_coordination": {"mean": 4.225, "standard_error": 0.035, "cells": 6}, "mean_bond_length_angstrom": {"mean": 1.723, "standard_error": 0.003, "cells": 6}, "formation_energy_ev_per_atom": {"mean": -3.005, "standard_error": 0.004, "cells": 6}, "reuss_lower_bound_on_youngs_modulus_gpa": 102.121, "neighbours": {"Al": {"O": {"number": 4.685, "median_distance_angstrom": 1.82}}, "B": {"O": {"number": 3.153, "median_distance_angstrom": 1.387}}, "O": {"Al": {"number": 2.186, "median_distance_angstrom": 1.82}, "B": {"number": 0.631, "median_distance_angstrom": 1.387}}}, "spectrum": {"note": "Near and below the gap it includes the defect states that so fast a quench leaves.", "photon_energy_ev": [5.2, 5.7, 6.2, 6.7, 7.2, 7.7, 8.2, 8.7, 9.2], "epsilon_2": [0.0, 0.008, 0.026, 0.081, 0.168, 0.289, 0.515, 0.769, 1.085]}, "notes_on_the_results": {"remarks": ["HSE06's highest filled and lowest empty levels at Γ, which may be a defect's, lie 5.91, 5.64, 5.70, 5.70 eV apart in the cells. It puts the six levels on each side of the gap 1.17 eV further apart, on average, than r²SCAN does.", "Tauc's line is fitted to the cells' mean r²SCAN spectrum of independent electrons, raised by that much, where α is 30,000 to 200,000 cm⁻¹. α first reaches 10,000 cm⁻¹ at 6.45 eV and 100,000 cm⁻¹ at 8.10 eV.", "The cells' own indices are 1.621, 1.617, 1.602, 1.616, and those cells' mean density is 2.787 g/cm³."]}, "run_times": ["melt and quench on the learned potential PET-MAD-S 1.6 (with VASP's single points, to correct its pressure), 6 runs (100 atoms): 6,063 to 6,949 s each on 4 vCPUs (AMD EPYC).", "r²SCAN+rVV10 relaxation in VASP, 6 runs (100 atoms): 169 to 636 s each on 16 vCPUs (AMD EPYC, Intel Xeon).", "r²SCAN response to a field in VASP, 4 runs (100 atoms): 489 to 1,079 s each on 16 vCPUs (AMD EPYC, Intel Xeon).", "r²SCAN+rVV10 force constants in VASP, 4 runs (100 atoms): 440 to 625 s each on 16 vCPUs (AMD EPYC, Intel Xeon).", "r²SCAN+rVV10 elastic constants in VASP, 6 runs (100 atoms): 573 to 1,056 s each on 16 vCPUs (AMD EPYC, Intel Xeon).", "HSE06 levels in VASP, 4 runs (100 atoms): 70 to 123 s each on 16 vCPUs (AMD EPYC, Intel Xeon).", "r²SCAN optical spectrum in VASP, 4 runs (100 atoms): 321 to 545 s each on 16 vCPUs (AMD EPYC)."]}